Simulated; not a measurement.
{"formula": "Ti6P2N", "space_group": "C2/m", "property": "Bader charges", "method": {"name": "r²SCAN, with Bader's analysis of the density", "program": "our DFT code", "known_error": "In our tests on over 100 crystals, our DFT code's and VASP's mean charges of an element differed by 0.01 e in the median, and by about 0.3 e at most, in perchlorates, where our DFT code's match a calculation with all the electrons."}, "notes": ["Sites are numbered by element in the order of the structure's list, and are given only where an element's atoms differ by 0.05 e or more.", "A Bader charge is not an oxidation state: in a salt it's usually smaller, and in an alloy it also counts how the atoms share the space.", "Our own script averages the atoms' charges, and gives any maximum of the density on a bond between two like atoms of a non-metal or metalloid to those atoms.", "Electrons between the atoms, as in an electride, count as an atom's unless the density has a maximum there."], "structure": {"cell": {"a": 9.879, "b": 3.254, "c": 7.742, "beta": 90.41}, "sites": [["Ti", "4i", 0.0564, 0, 0.744], ["Ti", "4i", 0.3604, 0, 0.5518], ["Ti", "4i", 0.3662, 0, 0.9535], ["P", "4i", 0.248, 0, 0.2513], ["N", "2a", 0, 0, 0]], "relaxed_in": "r²SCAN", "starting_structure": "a calculated one, made by putting other elements into a structure from the Materials Project or the Crystallography Open Database and relaxing it with the learned potential PET-OMat"}, "values": {"mean_charges_e": {"Ti": 1.0, "P": -2.07, "N": -1.89}, "charges_of_unlike_sites_e": {"Ti1": 1.06, "Ti2": 0.67, "Ti3": 1.28}, "mean_basin_volumes_Å3": {"Ti": 11.9, "P": 20.7, "N": 11.5}}, "ground_state": {"method": "r²SCAN", "program": "our DFT code", "energy_above_hull_meV_per_atom": 23, "magnetic_order": "none"}, "run_times": {"this_property": ["Our DFT code, r²SCAN single point with Bader charges (9 atoms, 750 k-points): 17 s on 16 vCPUs (Intel Xeon)."]}}